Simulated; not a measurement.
{"formula": "AlSbSe3", "space_group": "Cmc2_1", "property": "Bader charges", "method": {"name": "r²SCAN+rVV10, with Bader's analysis of the density", "program": "our DFT code", "known_error": "In our tests on over 100 crystals, our DFT code's and VASP's mean charges of an element differed by 0.01 e in the median, and by about 0.3 e at most, in perchlorates, where our DFT code's match a calculation with all the electrons."}, "notes": ["Sites are numbered by element in the order of the structure's list, and are given only where an element's atoms differ by 0.05 e or more.", "A Bader charge is not an oxidation state: in a salt it's usually smaller, and in an alloy it also counts how the atoms share the space.", "Our own script averages the atoms' charges, and gives any maximum of the density on a bond between two like atoms of a non-metal or metalloid to those atoms.", "The values leave out spin–orbit coupling.", "The remaining notes are on the crystal's structure and ground state.", "The gap in r²SCAN+rVV10 is typically 20 to 30% too narrow, by our tests.", "With spin–orbit coupling a gap in r²SCAN+rVV10 is usually too narrow, so it needn't be nearer the real one than the gap without."], "values": {"mean_charges_e": {"Al": 2.2, "Sb": 1.06, "Se": -1.09}, "charges_of_unlike_sites_e": {"Se1": -1.04, "Se2": -1.07, "Se3": -1.15}, "mean_basin_volumes_Å3": {"Al": 6.6, "Sb": 23.7, "Se": 35.9}}, "structure": {"cell": {"a": 3.969, "b": 21.925, "c": 6.336}, "sites": [["Al", "4a", 0, 0.1111, 0], ["Sb", "4a", 0, 0.3423, 0.0627], ["Se", "4a", 0, 0.0859, 0.3596], ["Se", "4a", 0, 0.2091, 0.8424], ["Se", "4a", 0, 0.4365, 0.3355]], "relaxed_in": "r²SCAN+rVV10", "starting_structure": "a calculated one from the Alexandria database"}, "ground_state": {"method": "r²SCAN+rVV10", "program": "our DFT code", "energy_above_hull_meV_per_atom": 32, "magnetic_order": "none"}, "run_times": {"this_property": ["Our DFT code, r²SCAN+rVV10 single point with Bader charges (10 atoms, 144 k-points): 41 s on 4 vCPUs (AMD EPYC)."]}}